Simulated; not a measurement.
{"formula": "InAlIrO6", "space_group": "P-31c", "property": "Mössbauer parameters", "of": {"nucleus": "193Ir"}, "method": {"name": "r²SCAN", "program": "dft", "known_error": "These runs use the DFT code's usual PAW data, as the ground state did."}, "notes": ["The hyperfine field rests on the calculated magnetic order, leaves out its orbital and dipolar parts, which can be as large, and isn't given as a value. It has hardly been tested at this nucleus, and may be several times off.", "Spin–orbit coupling is left out, which can move the gradients at and beside In and Ir. In our tests it moved some heavy elements' by next to nothing, and Bi's in Bi₂Se₃ by over half.", "The gradients are those of the magnetic state, whose order, uneven filling of the orbitals or slight distortion can give a site a gradient or an asymmetry that the structure's symmetry forbids.", "The gradient at Ir depends on how its open d shell is filled, which spin–orbit coupling, left out here, can change. In our tests on four salts of Fe with nearly degenerate d orbitals, the splittings were mostly 1.6 to 3 times too large.", "The remaining notes are on the crystal's structure and ground state.", "The magnetic orders were compared without spin–orbit coupling, which is strong on Ir, and can change which is lowest.", "r²SCAN can choose the wrong magnetic order, or give one to a crystal that really has none."], "caution": "The crystal's structure or ground state is in some doubt; see the notes after the results.", "structure": {"cell": {"a": 4.991, "c": 9.112}, "sites": [["In", "2b", 0, 0, 0], ["Al", "2c", "1/3", "2/3", 0.25], ["Ir", "2d", "2/3", "1/3", 0.25], ["O", "12i", 0.0054, 0.3606, 0.1373]], "relaxed_in": "r²SCAN", "starting_structure": "a calculated one from the Alexandria database"}, "values": {"sites": {"Ir": {"isomer_shift_mm_per_s": 0.78, "quadrupole_splitting_mm_per_s": 0.93, "Vzz_1e21_V_per_m2": 6.01, "asymmetry": 0.04, "Vzz_axis": "along c", "contact_hyperfine_field_T": null}}}, "ground_state": {"method": "r²SCAN", "program": "dft", "energy_above_hull_meV_per_atom": 42, "magnetic_order": "antiferromagnetic", "kind_of_order_is_decided_in_this_method": null}, "notes_on_the_results": {"notes": ["The parameters are for atoms at rest. Velocities are for the γ ray of 73 keV. The splitting has the sign of eQVzz, for the ground level's tabulated quadrupole moment Q of +751 mb (Stone, IAEA, INDC(NDS)-0833, 2021).", "At Ir the calculation gives a contact hyperfine field of size 75.6 T.", "By Löwdin's projections in the DFT code, Ir's d orbitals hold 6.56 electrons, and dxy + dx²−y² − (dxz + dyz)/2 − dz² is −0.06, with z along the axis of Vzz. These counts move charge from anions to cations, so they compare only between sites with like neighbours, and to about 0.03 electron. A positive imbalance makes Vzz more positive, but uneven p orbitals, which aren't counted, often outweigh it.", "The isomer shift is against Ir metal, from the density at the nucleus by a straight line that is fitted to the measured shifts of 7 sites. So few sites make the known error itself unsure, and five of them are complex ions, which we calculated in salts of our own choice.", "The remaining notes are on the crystal's structure and ground state.", "The magnetic order is undecided, since the states that were compared may fill their orbitals differently.", "Without a U, the gap in r²SCAN of a compound with moments on an open d shell can be several times too narrow.", "We don't give a verdict on whether the magnetic order is decided, which is in doubt."]}, "run_times": {"this_property": ["r²SCAN single point with electric field gradients (36 atoms, 96 k-points, spin-polarised): 63 s on 16 vCPUs (Intel Xeon).", "r²SCAN single point (36 atoms, 96 k-points, spin-polarised): 34 s on 16 vCPUs (AMD EPYC).", "Together these used 26 vCPU-minutes."]}}